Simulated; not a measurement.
{"film": "amorphous In–Zn oxide (In:Zn = 2:1)", "defect": "one added H", "series": "Added H atoms in amorphous In–Zn oxide (In:Zn = 2:1), from site to site", "method": "Plane-wave PAW DFT in our DFT code, at the one k-point (¼, ¼, ¼) and at the film's own fixed lattice. r²SCAN found the structures, with the middle of a smooth cutoff at 330 eV in the searches and then at 540 eV. HSE06, DD-PBE0 and HISS are single points at those structures, at 510 eV. DD-PBE0 has 1/ε∞ = 0.246 of exact exchange, by the film's calculated ε∞, and HISS is a double range-separated hybrid. An even number of electrons was relaxed without spin, and then tested for a lower magnetic state in r²SCAN, but in the hybrids only at saddles with a narrow gap. \"HSE06, relaxed\" is no single point, but has each structure converged again in HSE06. At each charge DFT relaxed starting structures about the site, and for a full shell that stayed there a learned potential proposed more. The lowest form at the site was taken, which needn't be the lowest in the cell. Where hops were searched, it then settled, step by step, into any lower minimum that it reaches with its electrons kept, either over less than 0.2 eV or, if that minimum is no hop away, by a way no higher than its lowest hop. Values are for the settled form unless they say otherwise. H was searched throughout one sphere, of radius 3.5 Å about an O, so its forms lie at different places. At +1 it's a hydroxyl. At −1 it was searched as H⁻ on metal, and separately as a hydroxyl beside two electrons that metals trap within 4.2 Å of the H, and a level takes the lower of those in each method unless it says otherwise. That second search mostly began by drawing two metals together as the O between them made way. It had no learned potential, hops or settling, so how fast its form arises is unknown, and charge 0 wasn't started from it. A hop moves an O or H by over 1.5 Å to another site, or changes what an H is bonded to. It keeps any trapped electrons at every minimum and saddle on its way, and in r²SCAN has a barrier back of at least 0.15 eV. Its barrier is r²SCAN's highest saddle over the start, with no zero-point energy or correction for images. Where it has several, those within 0.1 eV of that one were tested too, and some lower ones, as where its prefactor is large. Its rate adds the waiting time over any of them that lengthens the wait by a quarter or more in some method. An untested one may still be the slowest. A rate is along that one way, and counts no time in any minimum but the start. A hop's end may fall further. A single hop may be undone, so these aren't the activation energies of diffusion. Climbing-image nudged elastic bands (NEBs) ran towards the likeliest neighbouring minima. A saddle was sought at each hump, and any that converged was relaxed down both sides, until saddles, or NEBs with no hump, joined the two ends, or a few rounds had run. The lowest hops found are given, with each sort of end in turn. Rates are from harmonic transition-state theory with quantum modes and no thermal expansion, times Skodje and Truhlar's tunnelling factor for a parabolic barrier. A prefactor is one saddle's rate divided by exp(−barrier/kT), so it includes the zero-point energy, which the barrier leaves out. Every method's rate has r²SCAN's prefactor, in which any other mode within 15 cm⁻¹ of zero counts as 15. The modes are the whole cell's, at the lower cutoff. Structures and charges are r²SCAN's. In, Ga and Zn count as bonded to O within 2.65, 2.35 and 2.5 Å, and to H within 2.45, 2.2 and 2.25. A bond to O is broken or made if it passes that by 0.15 Å on both sides. Coordinates are in Å from the O, the vacant site, the H or the middle of two H.", "film's_making": "The film is modelled by 8 cubic, periodic and stoichiometric cells of 168 atoms, with no surface and no hydrogen of their own. A learned potential cooled each from a melt, at 30 K/ps from 1,900 to 700 K, at no pressure. Most compositions were cooled more slowly, but those like this one then tend to crystallise. r²SCAN relaxed the cells to zero pressure, though a cube keeps a shear stress of about 1 GPa, and aged them: it put a vacancy (neutral, and +2) or a proton at each O, or a hydride beside each metal atom, relaxed, undid that and relaxed again, and kept any form that was over 0.04 eV lower with no O–O or metal–metal bond. A wider search can still find lower ones. A sputtered or ALD film isn't made so, and its structure may differ.", "known_errors": "At 34 sites r²SCAN's search was repeated with twice the effort and another seed. Of their 50 lowest barriers, 37 stayed within 0.05 eV. The rest moved by a median of 24%, and three several-fold, mostly as the defect began in another form. At the full cutoff and with opposite finite differences, 12 hops' r²SCAN prefactors moved by 0.08 of a decade (root mean square; 20%), but the harmonic approximation itself wasn't tested. Converged again in cells eight times as large, in r²SCAN at the lower cutoff, 61 barriers moved by 0.10 eV (root mean square; 12% of their mean), and most where the defect rearranges the film widely. Nine more had saddles whose filled level lay over r²SCAN's conduction edge or within 0.3 eV of it, and at least four of those ionised. Even with their electrons kept at the defect, the nine fell by 25% on average (17% in HSE06 at those structures), and two by over 75%. At the same structures, 31 r²SCAN barriers differed in VASP by 0.05 eV (root mean square; 6%). Against the RPA at the same structures, 36 barriers of defects with H were on average 12% lower in r²SCAN, and 7 to 8% in HSE06 and DD-PBE0, while HISS's scattered by 12%. For 24 of bare vacancies, the root mean square difference was 5% in HSE06 and DD-PBE0, 10% in r²SCAN and 14% in HISS. ", "lab_check": "We found no measurement of single hops in a film, or of H⁻'s, so only H⁺'s long-range diffusion was tested. For H⁺ in crystalline In₂O₃, HSE06's diffusivity at 450 °C was 6 times the measured one, within our bar of 30 times, but its activation energy was 44% (0.21 eV) too high, which misses our bar of 25%. In amorphous InGaZnO₄, HSE06's diffusivity (a geometric mean of eight cells) was off from four measured ones by a factor of 12 (from the logarithms' root mean square), within the bar of 30, being about 12 times too low at 100 °C and 19 times too high at 400. Its activation energy was 54% (0.44 eV) over the slope through those four, which misses the bar of 25%, and the other methods' were 46 to 68% over. The search was widened after the first comparison, in which HSE06 had a factor of 14 and 61%. The four are from one study, by way of a later paper's figure, of films rich in H whose ratio we took to be 1:1:1, and don't lie on one line: deuterium's slope up to 200 °C is 0.89 eV, and H's from 300 °C is 1.29. In crystalline ZnO, where we set no bar as measured slopes disagree, HSE06's diffusivity at 300 °C was about 85 times two measured ones, which traps may lower. Models of films' anneals and transistors' drift that were built on like calculations have missed their tests against measurements.", "cell": {"atoms": "In48 Zn24 O96", "side_Å": 13.02, "film's_density_g/cm³": 6.48}, "site": "cell 4, site 95, an O that was chosen at random, apart from its cell's others", "charges": [{"charge": "+1", "start": {"hydrogen_is": "a hydroxyl", "hydrogen": [{"nearest_O_Å": 0.97, "next_O_Å": 2.41, "between_those_O_Å": 2.9, "nearest_O's_metals": "In at 2.21 Å (6 O), In at 2.30 Å (5 O), In at 2.37 Å (6 O)", "Bader_charge_e": 0.58}]}, "search": "15 relaxations at neighbouring places, 43 NEBs and 56 saddles", "hops": [{"hop": "the proton moves to another O", "saddles_on_the_way": 1, "H_moves_Å": [1.37], "film's_change": {"furthest_move": "O by 0.25 Å"}, "saddle": {"its_unstable_mode_moves_most": "H", "hydrogen": [{"nearest_O_Å": 1.222, "next_O_Å": 1.28, "between_those_O_Å": 2.42, "nearest_O's_metals": "In at 2.17 Å (5 O), In at 2.20 Å (5 O), In at 2.26 Å (6 O)", "Bader_charge_e": 0.6}], "atoms_within_3.5_Å_of_the_moving_H_xyz": "H 0.00 0.00 0.00; O -0.44 0.83 0.78; O 0.43 -1.19 -0.23; In -0.16 -1.01 1.90; O 2.12 0.48 1.95; In -0.26 -2.10 -2.05; In 1.13 2.27 1.53; O -1.30 -0.12 -2.80; In -1.89 2.45 0.48; In 2.43 -2.04 0.56; O -3.35 -0.49 0.56; O 3.31 -0.51 -0.84", "imaginary_wavenumber_cm⁻¹": 1259}, "end": {"hydrogen_is": "a hydroxyl", "hydrogen": [{"nearest_O_Å": 0.978, "next_O_Å": 2.11, "between_those_O_Å": 2.78, "nearest_O's_metals": "In at 2.22 Å (5 O), In at 2.22 Å (6 O), In at 2.35 Å (6 O)", "Bader_charge_e": 0.6}]}, "end_over_the_start_eV": {"r²SCAN": 0.23, "HSE06": 0.24, "DD-PBE0": 0.24, "HISS": 0.29, "HSE06, relaxed": 0.24}, "barrier_eV": {"r²SCAN": 0.59, "HSE06": 0.64, "DD-PBE0": 0.64, "HISS": 0.79, "HSE06, relaxed": 0.6}, "barrier's_range_across_methods": {"eV": 0.2, "percent_of_their_mean": 30}, "zero-point_change_eV": -0.14, "rates": {"100 °C": {"prefactor_THz": 2800.0, "log10_of_the_rate_per_second": {"r²SCAN": 7.5, "HSE06": 6.9, "DD-PBE0": 6.8, "HISS": 4.8, "HSE06, relaxed": 7.3}, "range_in_decades": 2.7, "H's_rate_over_D's": 6.6}, "250 °C": {"prefactor_THz": 530.0, "log10_of_the_rate_per_second": {"r²SCAN": 9.0, "HSE06": 8.6, "DD-PBE0": 8.6, "HISS": 7.2, "HSE06, relaxed": 8.9}, "range_in_decades": 1.9, "H's_rate_over_D's": 3.6}, "400 °C": {"prefactor_THz": 240.0, "log10_of_the_rate_per_second": {"r²SCAN": 10.0, "HSE06": 9.6, "DD-PBE0": 9.6, "HISS": 8.5, "HSE06, relaxed": 9.8}, "range_in_decades": 1.5, "H's_rate_over_D's": 2.7}}}, {"hop": "the proton moves to another O", "saddles_on_the_way": 3, "at_the_highest": "H turns on its O", "H_moves_Å": [3.14], "film's_change": {"furthest_move": "O by 1.51 Å", "move_over_0.5_Å": "5 O and 2 Zn", "bonds_broken": "2 In–O and 1 Zn–O", "bonds_made": "1 In–O and 5 Zn–O"}, "saddle": {"its_unstable_mode_moves_most": "H", "hydrogen": [{"nearest_O_Å": 0.964, "next_O_Å": 2.37, "between_those_O_Å": 3.12, "nearest_O's_metals": "In at 2.12 Å (6 O), In at 2.17 Å (5 O)", "Bader_charge_e": 0.53}], "atoms_within_3.5_Å_of_the_moving_H_xyz": "H 0.00 0.00 0.00; O -0.76 0.60 0.01; O 0.29 -2.32 0.38; In -1.43 0.02 -1.91; O 0.64 -0.44 -2.33; In 1.91 -0.33 1.54; Zn 1.26 -1.86 -1.25; In -1.08 1.16 2.08; O 0.19 -0.52 2.56; O 2.27 1.58 -0.55; O 2.83 -1.20 -0.10; In -1.20 -2.09 1.96; O -2.57 -0.49 2.10; O -1.59 -2.17 -2.03", "imaginary_wavenumber_cm⁻¹": 477}, "end": {"hydrogen_is": "a hydroxyl", "hydrogen": [{"nearest_O_Å": 0.992, "next_O_Å": 1.74, "between_those_O_Å": 2.72, "nearest_O's_metals": "Zn at 2.05 Å (4 O), Zn at 2.12 Å (5 O), In at 2.37 Å (6 O), Zn at 2.45 Å (5 O)", "Bader_charge_e": 0.57}]}, "end_over_the_start_eV": {"r²SCAN": 0.54, "HSE06": 0.49, "DD-PBE0": 0.5, "HISS": 0.52, "HSE06, relaxed": 0.48}, "barrier_eV": {"r²SCAN": 0.75, "HSE06": 0.7, "DD-PBE0": 0.7, "HISS": 0.75, "HSE06, relaxed": 0.68}, "barrier's_range_across_methods": {"eV": 0.07, "percent_of_their_mean": 9}, "zero-point_change_eV": -0.07, "other_saddles_that_slow_it": [{"over_r²SCAN's_highest_eV": {"r²SCAN": -0.05, "HSE06": -0.01, "DD-PBE0": -0.01, "HISS": 0.06}, "imaginary_wavenumber_cm⁻¹": 934, "zero-point_change_eV": -0.17, "prefactor_THz": {"100 °C": 4300.0, "250 °C": 1400.0, "400 °C": 740.0}}], "rates": {"100 °C": {"prefactor_THz": 4000.0, "log10_of_the_rate_per_second": {"r²SCAN": 5.5, "HSE06": 6.0, "DD-PBE0": 5.9, "HISS": 4.6, "HSE06, relaxed": 6.2}, "range_in_decades": 1.6, "H's_rate_over_D's": 1.8}, "250 °C": {"prefactor_THz": 3400.0, "log10_of_the_rate_per_second": {"r²SCAN": 8.1, "HSE06": 8.3, "DD-PBE0": 8.3, "HISS": 7.3, "HSE06, relaxed": 8.5}, "range_in_decades": 1.2, "H's_rate_over_D's": 1.9}, "400 °C": {"prefactor_THz": 3100.0, "log10_of_the_rate_per_second": {"r²SCAN": 9.5, "HSE06": 9.6, "DD-PBE0": 9.6, "HISS": 8.8, "HSE06, relaxed": 9.8}, "range_in_decades": 1.0, "H's_rate_over_D's": 1.9}}, "notes": ["Its prefactor is unusually large, as the modes are much softer at the saddle. The harmonic rate may be too high.", "Its rates, and H's over D's (in r²SCAN), count the other saddle given too, while the barrier and the prefactor beside them are those of r²SCAN's highest alone. A height over it is from single points at both saddles, as the search left them, with spin tested only at a narrow gap. Relaxed HSE06 takes HSE06's."]}, {"hop": "the proton moves to another O", "saddles_on_the_way": 3, "H_moves_Å": [3.33], "film's_change": {"furthest_move": "O by 1.40 Å", "move_over_0.5_Å": "2 O and 2 Zn", "bonds_broken": "1 In–O and 1 Zn–O", "bonds_made": "1 In–O and 4 Zn–O"}, "saddle": {"its_unstable_mode_moves_most": "H", "hydrogen": [{"nearest_O_Å": 1.201, "next_O_Å": 1.29, "between_those_O_Å": 2.49, "nearest_O's_metals": "In at 2.13 Å (5 O), In at 2.23 Å (6 O), In at 2.40 Å (5 O)", "Bader_charge_e": 0.61}], "atoms_within_3.5_Å_of_the_moving_H_xyz": "H 0.00 0.00 0.00; O 0.67 0.83 0.54; O -0.59 -0.94 -0.66; O -1.82 -0.20 1.72; In 0.61 2.16 -1.12; Zn -0.10 -2.62 0.20; O 1.45 -1.80 1.29; In 2.63 -0.52 0.21; In -2.71 -0.55 -0.16; O -0.46 1.05 -2.54; In 0.01 -0.98 2.62; O 2.59 0.87 -1.35; In -0.86 -1.51 -2.73; In 1.26 2.19 2.22", "imaginary_wavenumber_cm⁻¹": 1064}, "end": {"hydrogen_is": "a hydroxyl", "hydrogen": [{"nearest_O_Å": 0.987, "next_O_Å": 1.74, "between_those_O_Å": 2.62, "nearest_O's_metals": "Zn at 1.97 Å (4 O), In at 2.25 Å (5 O), In at 2.30 Å (6 O)", "Bader_charge_e": 0.61}]}, "end_over_the_start_eV": {"r²SCAN": 0.14, "HSE06": 0.12, "DD-PBE0": 0.12, "HISS": 0.17, "HSE06, relaxed": 0.11}, "barrier_eV": {"r²SCAN": 0.88, "HSE06": 0.95, "DD-PBE0": 0.95, "HISS": 1.13, "HSE06, relaxed": 0.93}, "barrier's_range_across_methods": {"eV": 0.25, "percent_of_their_mean": 25}, "zero-point_change_eV": -0.21, "rates": {"100 °C": {"prefactor_THz": 2600000.0, "log10_of_the_rate_per_second": {"r²SCAN": 6.5, "HSE06": 5.6, "DD-PBE0": 5.6, "HISS": 3.2, "HSE06, relaxed": 5.9}, "range_in_decades": 3.3, "H's_rate_over_D's": 5.9}, "250 °C": {"prefactor_THz": 460000.0, "log10_of_the_rate_per_second": {"r²SCAN": 9.2, "HSE06": 8.5, "DD-PBE0": 8.5, "HISS": 6.8, "HSE06, relaxed": 8.7}, "range_in_decades": 2.4, "H's_rate_over_D's": 3.4}, "400 °C": {"prefactor_THz": 200000.0, "log10_of_the_rate_per_second": {"r²SCAN": 10.7, "HSE06": 10.2, "DD-PBE0": 10.2, "HISS": 8.9, "HSE06, relaxed": 10.4}, "range_in_decades": 1.8, "H's_rate_over_D's": 2.6}}, "notes": ["Its prefactor is unusually large, as the modes are much softer at the saddle. The harmonic rate may be too high, or another of its saddles may limit it."]}]}, {"charge": "−1", "start": {"hydrogen_is": "H on metal", "hydrogen": [{"nearest_O_Å": 2.564, "its_metals": "In at 1.82 Å (5 O), In at 1.87 Å (5 O)", "Bader_charge_e": -0.44}]}, "search": "43 relaxations at neighbouring places, 18 NEBs and 27 saddles", "ionising": "It can give electrons to the conduction band, as it becomes a hydroxyl. In r²SCAN the lowest such way found has its top 0.53 eV over the start. That is only an upper bound, and has no rate, since the band lies well over its true edge at this k-point.", "hops": [{"hop": "H moves among the metals, but ends on the same ones", "saddles_on_the_way": 1, "H_moves_Å": [1.57], "film's_change": {"furthest_move": "O by 1.66 Å", "move_over_0.5_Å": "1 O", "bonds_broken": "2 In–O", "bonds_made": "1 In–O"}, "saddle": {"its_unstable_mode_moves_most": "O", "hydrogen": [{"nearest_O_Å": 2.483, "its_metals": "In at 1.78 Å (4 O), In at 2.00 Å (5 O)", "Bader_charge_e": -0.4}], "moving_O's_metals": "In at 2.09 Å (5 O), In at 2.10 Å (6 O)", "atoms_within_3.5_Å_of_the_moving_O_xyz": "O 0.00 0.00 0.00; In 1.58 0.47 1.28; In -0.88 1.90 -0.13; H 2.64 -0.19 -0.29; Zn 0.60 -2.41 -0.99; O 0.27 -2.49 1.13; In -1.74 -2.10 0.66; O -1.27 -2.03 -1.56; In 2.09 0.07 -1.97; O 0.57 2.45 1.42; O -2.58 1.22 -1.27; O 0.37 0.08 -3.26; O 0.55 0.35 3.22; O -0.26 2.65 -2.01; Zn 0.19 -1.54 3.03; O -2.25 2.08 1.69", "imaginary_wavenumber_cm⁻¹": 122}, "end": {"hydrogen_is": "H on metal", "hydrogen": [{"nearest_O_Å": 2.461, "its_metals": "In at 1.87 Å (5 O), In at 2.13 Å (5 O)", "Bader_charge_e": -0.45}]}, "end_over_the_start_eV": {"r²SCAN": 0.21, "HSE06": 0.15, "DD-PBE0": 0.16, "HISS": 0.15, "HSE06, relaxed": 0.13}, "barrier_eV": {"r²SCAN": 0.43, "HSE06": 0.41, "DD-PBE0": 0.41, "HISS": 0.45, "HSE06, relaxed": 0.39}, "barrier's_range_across_methods": {"eV": 0.06, "percent_of_their_mean": 15}, "zero-point_change_eV": 0.03, "rates": {"100 °C": {"prefactor_THz": 0.55, "log10_of_the_rate_per_second": {"r²SCAN": 6.0, "HSE06": 6.2, "DD-PBE0": 6.2, "HISS": 5.6, "HSE06, relaxed": 6.5}, "range_in_decades": 0.9, "H's_rate_over_D's": 0.9}, "250 °C": {"prefactor_THz": 0.61, "log10_of_the_rate_per_second": {"r²SCAN": 7.7, "HSE06": 7.8, "DD-PBE0": 7.8, "HISS": 7.4, "HSE06, relaxed": 8.0}, "range_in_decades": 0.6, "H's_rate_over_D's": 1.0}, "400 °C": {"prefactor_THz": 0.63, "log10_of_the_rate_per_second": {"r²SCAN": 8.6, "HSE06": 8.7, "DD-PBE0": 8.7, "HISS": 8.4, "HSE06, relaxed": 8.9}, "range_in_decades": 0.5, "H's_rate_over_D's": 1.0}}}, {"hop": "from H on metal to a hydroxyl", "saddles_on_the_way": 1, "H_moves_Å": [2.04], "film's_change": {"furthest_move": "Zn by 0.75 Å", "move_over_0.5_Å": "1 Zn", "bonds_broken": "3 In–O and 1 Zn–O", "bonds_made": "1 In–O and 1 Zn–O"}, "saddle": {"its_unstable_mode_moves_most": "H", "hydrogen": [{"nearest_O_Å": 1.513, "its_metals": "In at 1.95 Å (4 O), In at 2.12 Å (5 O)", "Bader_charge_e": -0.12}], "atoms_within_3.5_Å_of_the_moving_H_xyz": "H 0.00 0.00 0.00; O -1.15 0.08 0.98; In 1.34 0.16 -1.40; In 0.78 0.59 1.87; Zn -0.09 -2.41 -0.54; In -1.69 2.06 0.44; O -0.41 0.17 -2.79; O -1.92 -1.85 -1.04; O -0.40 -2.40 1.66; O 1.71 -2.02 -1.35; O -0.20 2.54 1.95; O -1.00 2.70 -1.44; In -2.40 -1.87 1.19; O 2.39 2.01 -1.40; O 2.10 -0.87 2.64", "imaginary_wavenumber_cm⁻¹": 1035}, "end": {"hydrogen_is": "a hydroxyl", "hydrogen": [{"nearest_O_Å": 0.986, "next_O_Å": 1.78, "between_those_O_Å": 2.65, "nearest_O's_metals": "In at 2.16 Å (6 O), In at 2.25 Å (5 O), In at 2.52 Å (6 O)", "Bader_charge_e": 0.59}], "trapped_electrons": {"of_the_highest_filled_level": "In with 4 O has 21% (and gains 0.66 e), In with 5 O has 11% (and gains 0.24 e)", "closest_of_those_metals": "In–In at 3.05 Å, against 3.45 in the perfect film"}}, "end_over_the_start_eV": {"r²SCAN": -0.91, "HSE06": -0.97, "DD-PBE0": -0.95, "HISS": -0.81, "HSE06, relaxed": -1.0}, "barrier_eV": {"r²SCAN": 0.58, "HSE06": 0.6, "DD-PBE0": 0.61, "HISS": 0.8, "HSE06, relaxed": 0.59}, "barrier's_range_across_methods": {"eV": 0.23, "percent_of_their_mean": 36}, "zero-point_change_eV": -0.06, "rates": {"100 °C": {"prefactor_THz": 39.0, "log10_of_the_rate_per_second": {"HSE06": 5.4, "DD-PBE0": 5.3, "HISS": 2.8, "HSE06, relaxed": 5.6}, "range_in_decades": 2.8, "H's_rate_over_D's": 3.0}, "250 °C": {"prefactor_THz": 17.0, "log10_of_the_rate_per_second": {"HSE06": 7.4, "DD-PBE0": 7.3, "HISS": 5.5, "HSE06, relaxed": 7.5}, "range_in_decades": 2.0, "H's_rate_over_D's": 2.0}, "400 °C": {"prefactor_THz": 12.0, "log10_of_the_rate_per_second": {"HSE06": 8.6, "DD-PBE0": 8.5, "HISS": 7.1, "HSE06, relaxed": 8.6}, "range_in_decades": 1.6, "H's_rate_over_D's": 1.7}}, "notes": ["At the saddle, in r²SCAN, the highest filled level lies over the conduction edge or within 0.3 eV of it, so in a larger cell the band may take its electrons.", "At the end, in r²SCAN and HSE06, the highest filled level lies over the conduction edge or within 0.3 eV of it, so in a larger cell the band may take its electrons."]}]}], "note_on_the_runs": "A run of rough relaxations has up to four, with the time of all and the steps of the longest.", "run_times": ["rough r²SCAN relaxations of a search, in our DFT code, 7 runs (169 atoms): 319 to 538 s each on 4 vCPUs (AMD EPYC).", "rough r²SCAN bands, with their saddles and descents, in our DFT code, 61 runs (169 atoms): 98 to 1,626 s each on 8 vCPUs (AMD EPYC, Intel Xeon).", "r²SCAN saddle search and single point, in our DFT code, 6 runs (169 atoms): 228 to 315 s each on 8 vCPUs (AMD EPYC).", "single points in HSE06, DD-PBE0, HISS, with the search for lower states, in our DFT code, 6 runs (169 atoms): 44 to 103 s each on one H100.", "HSE06 saddle search and single point, in our DFT code, 5 runs (169 atoms): 29 to 60 s each on one H200.", "r²SCAN relaxation and single point, in our DFT code, 5 runs (169 atoms): 227 to 301 s each on 8 vCPUs (AMD EPYC).", "HSE06 relaxation and single point, in our DFT code, 5 runs (169 atoms): 20 to 27 s each on one H200.", "the whole cell's rough r²SCAN force constants, by finite differences, in our DFT code, 3 runs (169 atoms): 211 to 267 s each on one H100.", "the whole cell's rough r²SCAN force constants, by finite differences, in our DFT code, 6 runs (169 atoms): 179 to 263 s each on one H200.", "single points in HSE06, DD-PBE0, HISS, with the search for lower states, in our DFT code, 4 runs (169 atoms): 38 to 45 s each on one H200.", "rough r²SCAN relaxations of a search, in our DFT code, 9 runs (169 atoms): 76 to 381 s each on 8 vCPUs (AMD EPYC).", "single points in r²SCAN, HSE06, DD-PBE0, HISS, with the search for lower states, in our DFT code, 4 runs (169 atoms): 43 to 75 s each on one H100."]}